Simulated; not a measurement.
{"film": "Rh", "face": "Rh(111)", "precursor": "Rh(acac)3", "co_reactants": ["H2O"], "abbreviations": {"Hacac": "acetylacetone (enol), C5H8O2", "acac": "acetylacetonate, C5H7O2"}, "about": "A calculated cycle of thermal atomic layer deposition (ALD), in growth on one face of the film itself, so it says nothing of nucleation on another material. Its values are calculated, and use a measurement only where they say so. The precursor and the process may never have been tried, and volatility wasn't calculated. * marks an adsorbed species, (g) a gas and (s) a solid. Formulas show which atoms are joined, and no multiple bonds.", "caveat": "In rev-vdW-DF2's tests of this slab with Cl, CO and an adatom, a finer k-mesh than the energies' moved an energy of adsorption by up to 0.01 eV (0.6%), a wider cell (where the site was the same) by 0.04 eV (2.1%), and more held layers by 0.06 eV (3.0%), where the percentages are of those energies' mean size. The clean slab has no moment in rev-vdW-DF2, but r²SCAN+rVV10 has a magnetic state that is 3 meV an atom lower, which isn't used.", "series": ["Thermal ALD on Rh(111) with H2O, in which the metal's precursor changes", "Thermal ALD on Rh(111) from Rh(acac)3, in which the co-reactant changes", "Thermal ALD from Rh(acac)3 and H2O, in which the film or its face changes"], "conditions": "Rh(acac)3 at 10 Pa for 2 s, then H2O at 100 Pa for 10 s, each followed by 5 s in vacuum.", "method": {"slab": "The slab was cut from the crystal at rev-vdW-DF2's lattice (a = 3.811 Å), and is 6.6 Å thick, with its lowest 50% of atoms held.", "dft": "Plane-wave PAW DFT in our DFT code. Each adsorbed fragment and each step was calculated alone on a slab about 11 to 14 Å wide. Learned potentials proposed poses and paths, and rev-vdW-DF2 gave the structures and the adsorbates' harmonic vibrations. r²SCAN+rVV10, optB88-vdW and RPBE are single points on those. optB88-vdW is close kin to rev-vdW-DF2, so their agreement shows little. RPBE has no dispersion, and can leave a molecule unbound on those structures, which acts as a false barrier to its landing, so its kinetics means little for bulky precursors. r²SCAN+rVV10 would make this slab a magnet, so for states with a moment it ran without spin, and rev-vdW-DF2's change with spin was added. ", "network": "The steps were listed by rule: the loss of each ligand, the scissions of small fragments, chosen transfers of H and of ligands, and the ways to volatile products. A step outside that list may be faster. A metal complex or silane that any of our cycles doses is taken only in the pose in which it lands, even where a step makes it on the face. Some have a form that is lower by 0.2 to about 2 eV, so such a step can be far too slow. A larger ligand breaks down only by the one or two routes that a rough search with the learned potential PET-MAD found easiest, and takes H in one order. That choice matters: for one Ru precursor, adding other cycles' carbon fragments cut the growth 7 to 600 times, and the precursor's own deposition thousands of times.", "rates": "Harmonic transition-state theory, on the adsorbates' own modes less a saddle's lowest, with those under 50 cm⁻¹ raised to that, and ideal gases with their full entropy. There's no tunnelling, and equivalent paths count once. Diffusion and a molecule's landing in its adsorbed state are assumed to have no barrier. An atom joins or leaves a solid, with no barrier, as a bare adatom. On a flat face a lone one usually lies well above the solid, so the last ligand may leave more easily at a real step or island. A metal atom can also do so with one of the face's O, as at a kink, and in a further run with one halogen. Either can give etching, which may or may not be real. Where DFT's layers of a compound film's own elements, or of Al or Zn, gather into islands, atoms also pass straight between those and the solids, which can speed etching as well as growth, though a step's values are a lone adatom's. Other atoms first have to leave theirs.", "simulation": "Our own mean-field rate equations, with 15 sites a nm² and nothing fitted to measurements, ran from the clean face for up to 100 cycles. Residues can go on building up for thousands, so even a growth that isn't marked as still changing may later fall, or stop. By-products never return, one with a metal, Si or B but no C or H leaves no faster than its vapour pressure in that functional allows (where it isn't also a reactant, and the calculated solids and 100 Pa of O2 can make it up; RPBE's is often many powers of ten above the others', and can give false etching), and the face keeps its structure. In a cycle, residues stay on top and block the face, and a solid that their chemical potentials favour is only noted. The precursor was also run by itself, on the steps that all its cycles on this face share, and once more with its metal's carbides, nitrides, oxides and phosphides free to grow and one atomic layer of the film within reach. Any carbon of its own can also become graphite, with no barrier, in a third such run, and in no other. In those three its own O, and its N except on a nitride, are crowded as its other fragments are. No other solid has a surface of its own, so the model can miss the growth of an oxide that ends a real window. The cycles ended sooner only where they repeated exactly, or were very slow to integrate. Any others are marked as still changing if their deposit varied by over 5% plus 0.005 atoms a nm² in the last 30, unless they swing. A swing's mean can depend on the time steps. Bare foreign adatoms that are under 1e-20 a site name no solid, unless the face also holds islands of them, or bare carbon chains.", "crowding": "A fragment's binding weakens as in DFT's layers of it, or of one with the same two or more atoms other than H, and steeply beyond the densest, which a small cell can make too sharp for a large ligand. Any other, and NH3, is raised by the layer's spreading pressure times its van der Waals footprint, and if it's volatile by at most its binding. Any attraction in DFT's layers is left out, unless single atoms gather into islands. A gas with a calculated vapour pressure counts as volatile above 1e-4 Pa, a sharp switch that can itself start or stop the growth. Only this cycle's own layers lend their curves, so another cycle on this face may crowd the same fragment differently. A molecule that may lie on top of the layer takes almost no room, so one that evaporates slowly can pile up past a layer. A metal complex's saddle is raised as its reactants are, and any other by the mean of its two sides. There are no hydrogen bonds between unlike species, so NH3 and H2O are hindered too much. In 5678 of our rev-vdW-DF2 calculations of a fragment or a saddle in a layer of another, made after this rule was chosen, the mean rise was 0.52 eV, and 0.80 eV by this rule, whose mean error was 0.50 eV (77% of the rises' mean size). 40% of those layers were of O, CO, Cl or F, and 75% on pure metals. A full layer can jam, since a step's products need their whole size in it, which can give a false lack of growth. Growth can be very sensitive to those sizes: making one residue 7% smaller cut one cycle's a hundredfold, and giving fragments that differ only in H their own sizes, in place of one, moved some onsets by over 200 K, in several functionals alike. The model also assumes that H crowds only H, that bare metal atoms crowd only each other, that a co-reactant's own O, N, halogen, Si, B, Al or Zn species crowd only each other (but for O beside a halide or oxide precursor), and that all the rest crowd each other. In DFT's layers those groups do crowd each other. The assumption stands in for a real layer's defects and for reactions on top of it, so the groups' amounts can add up to more than a real face holds. One further run has a single group. Where a layer was calculated in two cells, and its lone fragment binds more strongly in the wider one than in the narrower, that gain is left out, as is any smaller repulsion."}, "checks_against_measurements": ["This model missed our pass mark against published processes (70% of each outcome right, and temperatures within 50 K, better than guessing their median and 75% in order). So did an earlier version, whose cases guided its changes. It ran at its own doses, on flat faces, and is fitted to no case, but wasn't built blind to any. Growth counted, self-limited or not, at any temperature that the paper tried, unless one foreign solid stayed favoured. The figures are rev-vdW-DF2's. Its new cases are too few for a pass. Of 6 processes that grew the metal, it grew it in 3, but all of those are just old cases with one more dose. In 6 that grew an oxide or a nitride, it grew no metal, but nothing else either. For 7 precursors, its temperatures of decomposition were a mean 219 K from the published ones (42% of the absolute temperature; +162 K with its sign), or 120 K (23%; +40 K) if their carbon can become graphite, against 85 K for guessing their median. Many of the published ones are only upper bounds, and one is disputed. On the old cases, which are no test of the changes, it grew the metal in 19 of the 24 that did (RPBE in 4, and rev-vdW-DF2 in 2 if every adsorbate crowds every other), and wrongly in 3 of the 11 that didn't. It was off by 78 K (16%; +58 K) in 18 lowest reported temperatures of growth, against 47 K for guessing, and by 267 K (50%; +255 K) in 8 of decomposition, or 126 K (24%; +37 K) with graphite, against 86 K. Temperatures outside 50 to 650 °C count as those ends, and without graphite 9 of the 15 precursors didn't decompose below 650 °C. Most of the processes that grew the metal burn the ligands of Ru, Rh or Ir, and none confirms the model's growth from a chloride, or of a silicide or an aluminide.", "Against the tabulated enthalpies of 26 whole reactions of 12 precursors (halides, carbonyls and RuO₄), for each molecule of precursor, the mean absolute error was 1.57 eV (47% of the mean size) in rev-vdW-DF2, 1.59 (47%) in r²SCAN+rVV10, 1.94 (57%) in optB88-vdW and 1.76 (52%) in RPBE. Every one was too far uphill in every method, so the methods' spread doesn't show this error. VASP repeated three of them in all but RPBE, and was a further 0.05 to 0.36 eV uphill (2% to 13% of the error). In rev-vdW-DF2, 93 differences between them of over 0.3 eV (5.1 on average) were 15% off, and 95% had the right sign. So rev-vdW-DF2 missed our pass mark (0.5 eV and 15%). For 3 that burn two precursors' ligands, the mean absolute error was 5.53 eV (8.9% of the mean size) in rev-vdW-DF2, 4.46 (7.1%) in r²SCAN+rVV10, 5.67 (9.1%) in optB88-vdW and 4.88 (7.8%) in RPBE. So rev-vdW-DF2 missed our pass mark (the same).", "Against 15 barriers of small molecules on Ru, Rh, Ir and NiAl, derived from measurements (three are those of functionals that match molecular beams, one of them RPBE), the mean absolute error was 0.41 eV (46% of the mean size) in rev-vdW-DF2, 0.50 (55%) in r²SCAN+rVV10, 0.35 (39%) in optB88-vdW and 0.16 (18%) in RPBE. On average rev-vdW-DF2 put the 7 from the gas 0.56 eV (77%) too low, the 5 splittings on the surface 0.29 eV (31%) too low and the 3 recombinations 0.28 eV (22%) too high. In rev-vdW-DF2, 29 differences between them of over 0.2 eV (0.87 on average) were 58% off, and 86% had the right sign. So rev-vdW-DF2 missed our pass mark (0.2 eV and 25%, with differences under 50% off and 85% right in sign). RPBE met it. Trends between faces are barely tested. No measured case had a halogen, a precursor or a large ligand, or was on Mo or a silicide.", "Against 9 binding energies of H, O and small molecules on Ru, Rh and Ir, derived from measurements, the mean absolute error was 0.33 eV (29% of the mean size) in rev-vdW-DF2, 0.49 (43%) in r²SCAN+rVV10, 0.33 (29%) in optB88-vdW and 0.29 (25%) in RPBE. In rev-vdW-DF2, all of them were too strong. RPBE's error is mostly that of NH₃ and two alkanes, which it binds too weakly or not at all. In rev-vdW-DF2, 7 differences between them of over 0.2 eV (0.61 on average) were 25% off, and 100% had the right sign. So rev-vdW-DF2 missed our pass mark (0.2 eV and 25%, with differences under 50% off and 85% right in sign). Trends between faces are barely tested. No measured case had a halogen, a precursor or a large ligand, or was on Mo or a compound."], "this_network": {"fragments": 53, "steps": {"with a saddle": 78, "with an estimated top": 3}, "layers": 11}, "how_steps_are_given": "Each functional's list is the reaction energy and the barrier (electronic, in eV), and log10 of the rate constant per second at 200, 300 and 400 °C. All are for the bare face, and count from reactants that lie apart, so crowding changes them. A rate is the constant times each reactant's coverage, and a landing's is for one site at its dose's pressure. The bonds and the prefactor are rev-vdW-DF2's, and the prefactor goes with the electronic barrier at 300 °C. The lists of fastest steps rank only scissions, chosen transfers and desorption, and not additions or most other reverse steps, which may be faster.", "cycle": {"simulation": "rev-vdW-DF2's at 350 °C", "outcome": "self-limited growth", "its last cycle's balance for each Rh atom, to two figures, without traces but with side reactions, which an endless supply of gas can make huge": "Rh(acac)3(g) + 21 H2O(g) → Rh(s) + 12 CO2(g) + 3.4 CO(g) + 31 H2(g)", "route": "One closed route along that cycle's net flows, for one unit of Rh. Others run beside it, so its net reaction needn't be the balance.", "net": {"reaction": "Rh(acac)3(g) + 24 H2O(g) → Rh(s) + 15 CO2(g) + 69/2 H2(g)", "electronic energy, and free energy at 200, 300 and 400 °C with each gas at 1 bar, in eV": {"rev-vdW-DF2": [13.03, -6.46, -9.2, -12.03], "r²SCAN+rVV10": [16.23, -3.25, -6.0, -8.82], "optB88-vdW": [11.95, -7.54, -10.28, -13.11], "RPBE": [10.63, -8.85, -11.59, -14.42]}, "agreement": "The functionals agree on the sign at 300 °C, where they differ by up to 5.59 eV, or 60% of its mean size.", "by_other_methods": {"about": "Enthalpy at 298 K, partly from measurement. The gases and the solid's free atoms are in each method, in Gaussians, with rev-vdW-DF2's vibrations. The atoms condense by their elements' measured enthalpies of sublimation (CRC Handbook, 2000), and a compound forms from its elements in rev-vdW-DF2. It has no spin–orbit coupling, whose lowering of a heavy atom would put deposition further downhill. No rate or simulation uses it. Against the tabulated enthalpies of 12 reductions of gaseous halides and oxides by H₂, the mean absolute error was 0.46 eV (20% of the mean size) in ωB97M-V, 0.55 (23%) in ωB97M(2) and 0.35 (15%) in CCSD(T). So ωB97M-V missed our pass mark (0.5 eV and 15%). On the 26 reactions by which the slabs' methods were checked, the mean absolute error was 0.72 eV (21% of the mean size) in ωB97M-V, 0.85 (25%) in ωB97M(2) and 0.32 (9.4%) in CCSD(T). On the 3 that burn ligands, the mean absolute error was 1.68 eV (2.7% of the mean size) in ωB97M-V, 1.68 (2.7%) in ωB97M(2) and 0.32 (2.1%) in CCSD(T) (on the 1 that gave a value). No scored case had Rh or Ir.", "enthalpy_at_25_°C_eV": {"ωB97M-V": 10.97, "ωB97M(2)": 10.24}}}, "doses": [{"dose": "Rh(acac)3", "sum": "Rh(acac)3(g) + 6 O* → Rh(s) + 6 CO2(g) + 21/2 H2(g) + 9 C*", "steps": [{"step": "Rh(acac)3(g) → Rh(acac)3*", "rev-vdW-DF2": [-2.44, 0.0, 3.6, 3.6, 3.5], "r²SCAN+rVV10": [-3.27, 0.0, 3.6, 3.6, 3.5], "optB88-vdW": [-2.52, 0.0, 3.6, 3.6, 3.5], "RPBE": [1.55, 1.55, -21.9, -19.1, -17.1]}, {"step": "Rh(acac)3* → Rh(CH3C(O)CHC(CH2)O)(acac)2* + H*", "rev-vdW-DF2": [-1.2, 0.39, 10.1, 10.6, 10.9], "r²SCAN+rVV10": [-1.55, 0.33, 10.7, 11.1, 11.4], "optB88-vdW": [-1.04, 0.5, 8.9, 9.6, 10.1], "RPBE": [0.23, 0.5, 8.9, 9.6, 10.1], "bonds_at_the_saddle": "C–H 1.39 Å", "log10_prefactor": 14.0}, {"step": "Rh(CH3C(O)CHC(CH2)O)(acac)2* → Rh(acac)2* + CH3C(O)CHC(CH2)O*", "rev-vdW-DF2": [-0.39, 0.96, 4.5, 6.2, 7.5], "r²SCAN+rVV10": [-0.4, 1.09, 3.1, 5.1, 6.5], "optB88-vdW": [-0.33, 0.92, 5.0, 6.6, 7.8], "RPBE": [-0.82, 0.56, 8.7, 9.8, 10.5], "bonds_at_the_saddle": "Rh–O 2.72 Å", "log10_prefactor": 14.7}, {"step": "Rh(acac)2* → Rh(CH3C(O)CHC(CH2)O)(acac)* + H*", "rev-vdW-DF2": [-0.42, 0.42, 10.5, 11.1, 11.5], "r²SCAN+rVV10": [-0.53, 0.39, 10.7, 11.3, 11.7], "optB88-vdW": [-0.36, 0.47, 9.9, 10.6, 11.1], "RPBE": [-0.28, 0.41, 10.6, 11.2, 11.6], "bonds_at_the_saddle": "C–H 1.41 Å", "log10_prefactor": 14.8}, {"step": "Rh(CH3C(O)CHC(CH2)O)(acac)* → Rh(acac)* + CH3C(O)CHC(CH2)O*", "note": "Its top is the highest of several saddles.", "rev-vdW-DF2": [0.93, 1.29, 0.2, 2.7, 4.3], "r²SCAN+rVV10": [1.1, 1.36, -0.5, 2.1, 3.8], "optB88-vdW": [0.89, 1.26, 0.6, 2.9, 4.6], "RPBE": [0.27, 1.07, 2.7, 4.7, 6.0], "bonds_at_the_saddle": "Rh–O 2.47 Å", "log10_prefactor": 14.0}, {"step": "Rh(acac)* → Rh(CH3C(O)CHC(CH2)O)* + H*", "rev-vdW-DF2": [-0.53, 0.35, 9.9, 10.3, 10.6], "r²SCAN+rVV10": [-0.7, 0.29, 10.5, 10.8, 11.0], "optB88-vdW": [-0.42, 0.46, 8.8, 9.4, 9.8], "RPBE": [-0.15, 0.61, 7.1, 8.0, 8.7], "bonds_at_the_saddle": "C–H 1.40 Å", "log10_prefactor": 13.4}, {"step": "Rh(CH3C(O)CHC(CH2)O)* → Rh* + CH3C(O)CHC(CH2)O*", "rev-vdW-DF2": [0.39, 0.71, 5.3, 6.6, 7.6], "r²SCAN+rVV10": [0.37, 0.68, 5.6, 6.9, 7.8], "optB88-vdW": [0.41, 0.71, 5.3, 6.6, 7.6], "RPBE": [0.4, 0.77, 4.7, 6.2, 7.2], "bonds_at_the_saddle": "Rh–O 2.38 Å", "log10_prefactor": 12.9}, {"step": "CH3C(O)CHC(CH2)O* → CH2C(O)CHC(CH2)O* + H*", "times": "3", "rev-vdW-DF2": [-0.4, 0.26, 10.7, 10.9, 11.1], "r²SCAN+rVV10": [-0.52, 0.2, 11.3, 11.4, 11.6], "optB88-vdW": [-0.29, 0.39, 9.3, 9.8, 10.2], "RPBE": [-0.12, 0.52, 7.9, 8.7, 9.2], "bonds_at_the_saddle": "C–H 1.44 Å", "log10_prefactor": 13.2}, {"step": "CH2C(O)CHC(CH2)O* → CH2C(O)CHC(CH)O* + H*", "times": "3", "rev-vdW-DF2": [0.54, 1.13, 3.2, 5.1, 6.4], "r²SCAN+rVV10": [0.63, 1.24, 2.0, 4.1, 5.5], "optB88-vdW": [0.62, 1.2, 2.4, 4.4, 5.8], "RPBE": [0.38, 0.99, 4.7, 6.3, 7.4], "bonds_at_the_saddle": "C–H 1.58 Å", "log10_prefactor": 15.0}, {"step": "CH2C(O)CHC(CH)O* → CH2C(O)CHCO* + CH*", "times": "3", "rev-vdW-DF2": [-0.68, 0.52, 7.8, 8.7, 9.4], "r²SCAN+rVV10": [-0.86, 0.52, 7.8, 8.7, 9.4], "optB88-vdW": [-0.59, 0.6, 7.0, 8.1, 8.8], "RPBE": [-0.45, 0.65, 6.4, 7.6, 8.4], "bonds_at_the_saddle": "C–C 1.82 Å", "log10_prefactor": 13.3}, {"step": "CH2C(O)CHCO* → CH2C(CH)O* + CO*", "times": "3", "rev-vdW-DF2": [-0.26, 0.82, 5.4, 6.9, 7.9], "r²SCAN+rVV10": [-0.28, 0.91, 4.4, 6.1, 7.3], "optB88-vdW": [-0.23, 0.81, 5.5, 7.0, 8.0], "RPBE": [-0.44, 0.6, 7.7, 8.8, 9.6], "bonds_at_the_saddle": "C–C 1.83 Å", "log10_prefactor": 14.1}, {"step": "CH2C(CH)O* → CH2C(C)O* + H*", "times": "3", "rev-vdW-DF2": [-0.1, 0.45, 10.3, 10.9, 11.4], "r²SCAN+rVV10": [-0.17, 0.56, 9.1, 10.0, 10.6], "optB88-vdW": [-0.02, 0.47, 10.1, 10.8, 11.3], "RPBE": [-0.04, 0.23, 12.6, 12.9, 13.1], "bonds_at_the_saddle": "C–H 1.55 Å", "log10_prefactor": 14.9}, {"step": "CH2C(C)O* → CH2CO* + C*", "times": "3", "rev-vdW-DF2": [-0.29, 0.55, 8.4, 9.3, 10.0], "r²SCAN+rVV10": [-0.39, 0.65, 7.3, 8.5, 9.3], "optB88-vdW": [-0.27, 0.54, 8.5, 9.4, 10.1], "RPBE": [-0.27, 0.39, 10.1, 10.8, 11.2], "bonds_at_the_saddle": "C–C 1.99 Å", "log10_prefactor": 14.2}, {"step": "CH2CO* → CHCO* + H*", "times": "3", "rev-vdW-DF2": [-0.17, 0.5, 9.6, 10.3, 10.8], "r²SCAN+rVV10": [-0.14, 0.56, 8.9, 9.7, 10.3], "optB88-vdW": [-0.12, 0.55, 9.0, 9.8, 10.4], "RPBE": [-0.26, 0.4, 10.6, 11.2, 11.6], "bonds_at_the_saddle": "C–H 1.54 Å", "log10_prefactor": 14.7}, {"step": "CHCO* → CO* + CH*", "times": "3", "rev-vdW-DF2": [-1.19, 0.24, 11.0, 11.4, 11.7], "r²SCAN+rVV10": [-1.33, 0.2, 11.4, 11.8, 12.0], "optB88-vdW": [-1.13, 0.32, 10.1, 10.7, 11.0], "RPBE": [-1.11, 0.31, 10.2, 10.8, 11.1], "bonds_at_the_saddle": "C–C 1.59 Å", "log10_prefactor": 13.5}, {"step": "CO* + O* → CO2*", "times": "6", "rev-vdW-DF2": [0.95, 1.43, -2.1, 0.6, 2.5], "r²SCAN+rVV10": [1.12, 1.54, -3.2, -0.3, 1.7], "optB88-vdW": [0.86, 1.39, -1.6, 1.0, 2.9], "RPBE": [0.38, 1.36, -1.2, 1.3, 3.1], "bonds_at_the_saddle": "O–C 1.78 Å", "log10_prefactor": 13.2}, {"step": "CO2* → CO2(g)", "times": "6", "rev-vdW-DF2": [0.17, 0.17, 12.3, 12.4, 12.5], "r²SCAN+rVV10": [0.27, 0.27, 11.3, 11.6, 11.8], "optB88-vdW": [0.23, 0.23, 11.7, 11.9, 12.1], "RPBE": [-0.11, 0.0, 13.0, 13.1, 13.1], "log10_prefactor": 14.0}, {"step": "CH* → C* + H*", "times": "6", "rev-vdW-DF2": [0.28, 1.03, 3.5, 5.2, 6.4], "r²SCAN+rVV10": [0.17, 0.98, 3.9, 5.6, 6.8], "optB88-vdW": [0.35, 1.09, 2.8, 4.6, 5.9], "RPBE": [0.37, 1.1, 2.7, 4.5, 5.9], "bonds_at_the_saddle": "C–H 1.61 Å", "log10_prefactor": 14.2}, {"step": "2 H* → H2*, with no saddle by assumption", "times": "21/2", "note": "Many starts of H2* fell apart as they relaxed on the learned potential PET-MAD, so the simulation lets it split and rejoin with no saddle, beside any path that has one. DFT didn't test that.", "reaction_energy_eV": {"rev-vdW-DF2": 0.57, "r²SCAN+rVV10": 0.62, "optB88-vdW": 0.53, "RPBE": 0.53}}, {"step": "H2* → H2(g)", "times": "21/2", "rev-vdW-DF2": [0.47, 0.47, 9.4, 10.2, 10.7], "r²SCAN+rVV10": [0.65, 0.65, 7.4, 8.6, 9.3], "optB88-vdW": [0.39, 0.39, 10.3, 10.9, 11.3], "RPBE": [0.22, 0.22, 12.0, 12.3, 12.6], "log10_prefactor": 14.3}, {"step": "Rh* → Rh(s)", "reaction_energy_eV": {"rev-vdW-DF2": -1.55, "r²SCAN+rVV10": -1.62, "optB88-vdW": -1.47, "RPBE": -1.36}}]}, {"dose": "H2O", "sum": "24 H2O(g) + 9 C* → 9 CO2(g) + 24 H2(g) + 6 O*", "steps": [{"step": "H2O(g) → H2O*", "times": "24", "rev-vdW-DF2": [-0.5, 0.0, 5.3, 5.2, 5.2], "r²SCAN+rVV10": [-0.64, 0.0, 5.3, 5.2, 5.2], "optB88-vdW": [-0.51, 0.0, 5.3, 5.2, 5.2], "RPBE": [-0.08, 0.0, 3.7, 3.8, 3.9]}, {"step": "CO2* → CO2(g)", "times": "9", "values": "as above"}, {"step": "H2* → H2(g)", "times": "24", "values": "as above"}, {"step": "H2O* + O* → 2 OH*", "times": "24", "rev-vdW-DF2": [0.26, 0.37, 8.8, 9.2, 9.6], "r²SCAN+rVV10": [0.11, 0.37, 8.7, 9.2, 9.5], "optB88-vdW": [0.26, 0.38, 8.7, 9.2, 9.5], "RPBE": [0.53, 0.53, 6.8, 7.7, 8.5], "bonds_at_the_saddle": "O–H 1.32 Å, H–O 1.14 Å", "log10_prefactor": 12.5}, {"step": "OH* → H* + O*", "times": "48", "rev-vdW-DF2": [-0.29, 1.0, 4.3, 5.8, 6.9], "r²SCAN+rVV10": [-0.29, 1.11, 3.1, 4.8, 6.1], "optB88-vdW": [-0.25, 1.05, 3.8, 5.4, 6.6], "RPBE": [-0.3, 0.97, 4.6, 6.1, 7.1], "bonds_at_the_saddle": "O–H 1.36 Å", "log10_prefactor": 14.6}, {"step": "C* + O* → CO*", "times": "9", "rev-vdW-DF2": [-0.96, 1.84, -6.1, -2.7, -0.3], "r²SCAN+rVV10": [-0.79, 2.03, -8.2, -4.4, -1.8], "optB88-vdW": [-1.0, 1.84, -6.1, -2.7, -0.3], "RPBE": [-1.24, 1.8, -5.7, -2.4, 0.0], "bonds_at_the_saddle": "C–O 1.86 Å", "log10_prefactor": 13.5}, {"step": "CO* + O* → CO2*", "times": "9", "values": "as above"}, {"step": "2 H* → H2*, with no saddle by assumption", "times": "24", "values": "as above"}]}]}, "competing_reactions": {"fastest_steps_of_each_reactant_and_ligand": {"Rh(acac)3*": [{"step": "Rh(acac)3* → Rh(CH3C(O)CHC(CH2)O)(acac)2* + H*", "values": "as above"}, {"step": "Rh(acac)3* → Rh(acac)2* + acac*", "note": "Its top isn't a converged saddle, but is held where a learned potential's was.", "rev-vdW-DF2": [-1.3, 0.82, 5.0, 6.5, 7.5], "r²SCAN+rVV10": [-1.54, 0.94, 3.7, 5.4, 6.6], "optB88-vdW": [-1.12, 0.77, 5.5, 6.9, 7.9], "RPBE": [-0.33, 0.83, 4.8, 6.4, 7.4], "log10_prefactor": 13.7}, {"step": "Rh(acac)3* → Rh(acac)3(g)", "rev-vdW-DF2": [2.44, 2.44, -4.0, 0.6, 3.9], "r²SCAN+rVV10": [3.27, 3.27, -12.9, -6.7, -2.4], "optB88-vdW": [2.52, 2.52, -4.8, 0.0, 3.3], "RPBE": [-1.55, 0.0, 13.0, 13.1, 13.1], "log10_prefactor": 22.1}], "H2O*": [{"step": "H2O* → H2O(g)", "rev-vdW-DF2": [0.5, 0.5, 10.1, 10.8, 11.3], "r²SCAN+rVV10": [0.64, 0.64, 8.6, 9.6, 10.2], "optB88-vdW": [0.51, 0.51, 10.0, 10.7, 11.2], "RPBE": [0.08, 0.08, 13.0, 13.1, 13.1], "log10_prefactor": 15.2}, {"step": "H2O* + O* → 2 OH*", "values": "as above"}, {"step": "acac* + H2O* → Hacac* + OH*", "rev-vdW-DF2": [0.08, 0.28, 8.1, 8.5, 8.8], "r²SCAN+rVV10": [0.0, 0.24, 8.5, 8.9, 9.1], "optB88-vdW": [0.11, 0.28, 8.1, 8.5, 8.8], "RPBE": [0.3, 0.45, 6.3, 7.0, 7.5], "bonds_at_the_saddle": "O–H 1.45 Å, O–H 1.05 Å", "log10_prefactor": 11.0}], "acac*": [{"step": "acac* → CH3C(O)CHC(CH2)O* + H*", "rev-vdW-DF2": [-0.29, 0.39, 10.5, 11.1, 11.4], "r²SCAN+rVV10": [-0.41, 0.32, 11.2, 11.6, 11.9], "optB88-vdW": [-0.25, 0.46, 9.8, 10.4, 10.9], "RPBE": [-0.26, 0.43, 10.1, 10.7, 11.2], "bonds_at_the_saddle": "C–H 1.42 Å", "log10_prefactor": 14.5}, {"step": "acac* + H2O* → Hacac* + OH*", "values": "as above"}]}, "the_precursor_alone": {"about": "One dose and purge of the precursor on the clean face at 400 °C, in rev-vdW-DF2's simulation.", "gases_given_off_less_taken_up_per_nm2": {"H2(g)": 6.1, "CO(g)": 3.5, "Rh(acac)3(g)": -0.58}, "left_on_each_nm2": {"C*": 4.0, "C2*": 0.59}, "one_of_its_routes": "Rh(acac)3(g) → Rh(s) + 6 CO(g) + 21/2 H2(g) + 9 C*", "steps": [{"step": "Rh(acac)3(g) → Rh(acac)3*", "values": "as above"}, {"step": "Rh(acac)3* → Rh(CH3C(O)CHC(CH2)O)(acac)2* + H*", "values": "as above"}, {"step": "Rh(CH3C(O)CHC(CH2)O)(acac)2* → Rh(acac)2* + CH3C(O)CHC(CH2)O*", "values": "as above"}, {"step": "Rh(acac)2* → Rh(CH3C(O)CHC(CH2)O)(acac)* + H*", "values": "as above"}, {"step": "Rh(CH3C(O)CHC(CH2)O)(acac)* → Rh(acac)* + CH3C(O)CHC(CH2)O*", "values": "as above"}, {"step": "Rh(acac)* → Rh(CH3C(O)CHC(CH2)O)* + H*", "values": "as above"}, {"step": "Rh(CH3C(O)CHC(CH2)O)* → Rh* + CH3C(O)CHC(CH2)O*", "values": "as above"}, {"step": "CH3C(O)CHC(CH2)O* → CH2C(O)CHC(CH2)O* + H*", "times": "3", "values": "as above"}, {"step": "CH2C(O)CHC(CH2)O* → CH2C(O)CHC(CH)O* + H*", "times": "3", "values": "as above"}, {"step": "CH2C(O)CHC(CH)O* → CH2C(O)CHCO* + CH*", "times": "3", "values": "as above"}, {"step": "CH2C(O)CHCO* → CH2C(CH)O* + CO*", "times": "3", "values": "as above"}, {"step": "CH2C(CH)O* → CH2C(C)O* + H*", "times": "3", "values": "as above"}, {"step": "CH2C(C)O* → CH2CO* + C*", "times": "3", "values": "as above"}, {"step": "CH2CO* → CHCO* + H*", "times": "3", "values": "as above"}, {"step": "CHCO* → CO* + CH*", "times": "3", "values": "as above"}, {"step": "CO* → CO(g)", "times": "6", "rev-vdW-DF2": [2.1, 2.1, -5.7, -1.9, 0.7], "r²SCAN+rVV10": [2.3, 2.3, -7.8, -3.7, -0.8], "optB88-vdW": [2.0, 2.0, -4.6, -1.0, 1.5], "RPBE": [1.58, 1.58, -0.2, 2.7, 4.6], "log10_prefactor": 16.6}, {"step": "CH* → C* + H*", "times": "6", "values": "as above"}, {"step": "2 H* → H2*, with no saddle by assumption", "times": "21/2", "values": "as above"}, {"step": "H2* → H2(g)", "times": "21/2", "values": "as above"}, {"step": "Rh* → Rh(s)", "values": "as above"}]}, "by_thermodynamics": {"about": "Each reactant's most favourable overall reaction by itself or with the film, whatever its rate, among the calculated solids and this network's gases, by rev-vdW-DF2's free energy at 300 °C.", "Rh(acac)3": {"reaction": "Rh(acac)3(g) → Rh(s) + 27/4 C(s) + 3 CO2(g) + 21/4 CH4(g)", "electronic energy, and free energy at 200, 300 and 400 °C with each gas at 1 bar, in eV": {"rev-vdW-DF2": [-4.12, -9.22, -10.18, -11.11], "r²SCAN+rVV10": [-3.84, -8.94, -9.89, -10.83], "optB88-vdW": [-4.01, -9.11, -10.07, -11.0], "RPBE": [-4.95, -10.05, -11.01, -11.94]}, "agreement": "The functionals agree on the sign at 300 °C, where they differ by up to 1.12 eV, or 11% of its mean size."}, "H2O": "none"}, "decomposition_in_the_gas": {"method": "Single points in Gaussian bases in our DFT code, on PBE0-D3(BJ) structures, for the single steps that a search with the learned potential OrbMol-v2 found likeliest. Saddles have transition-state theory's rates, and bonds that break without one a ceiling, from rejoining at every collision. The rates are for 10 Pa of the vapour in 100 Pa of N2, and are forward ones alone, so less is lost where the products rejoin. Surfaces, chains and routes of several steps aren't counted, and can be far faster. Against 5 measured rates of silanes' and aluminium alkyls' eliminations at high pressure, the rates were off by a mean factor of 18.1 in ωB97M-V, 19.8 in PBE0-D3(BJ) and 86.0 in r²SCAN-D4. As free-energy barriers, in ωB97M-V, 8 differences between them of over 0.2 eV (0.68 on average) were 29% off, and 100% had the right sign. So ωB97M-V missed our pass mark (tenfold, with differences under 50% off and 85% right in sign). No transition metal's rate was checked, nor the slowing at low pressure. These rates aren't in the simulation.", "Rh(acac)3": {"fastest_at_400_°C": "Rh(acac)3 → Rh(acac)2 + acac", "log10 of a ceiling on the calculated channels' forward rate per second at 200, 300 and 400 °C": {"ωB97M-V": [-8.3, -3.0, 0.8], "PBE0-D3(BJ)": [-8.3, -2.9, 0.8], "r²SCAN-D4": [-11.1, -5.8, -1.7], "ωB97M(2)": [-11.8, -5.9, -1.7]}}, "H2O": {"fastest_at_400_°C": "H2O → OH + H", "log10 of a ceiling on the calculated channels' forward rate per second at 200, 300 and 400 °C": {"ωB97M-V": [-45.4, -36.0, -29.4], "PBE0-D3(BJ)": [-44.1, -35.0, -28.5], "r²SCAN-D4": [-44.1, -34.9, -28.5], "ωB97M(2)": [-45.7, -36.3, -29.6], "CCSD(T)": [-45.7, -36.3, -29.6]}}}}, "simulated_growth": {"about": "Simulated every 25 °C. Growth is the metal's atoms a nm² in the last cycle, and counts from 0.15. It's unlimited, as in chemical vapour deposition, if it's over 30 or if a dose of the precursor by itself still deposits over a quarter as much after 200 to 1,900 s of it, on the shared steps, which lack any traps or routes that this cycle's add. That deposit may then still be changing, by tenfold or more. What one reactant deposits otherwise is named at about that share, and etching is a net loss of the metal. Such rates assume an endless supply of gas. Self-limited growth needn't be saturated, since the cycle may clear the residues that stop a reactant by itself. A window is where growth is self-limited, the metal's share of the deposit is within 9 at.% of the film's, the precursor doesn't go on depositing with its residues, and no foreign solid is named. One is named only if it's favoured at the end of every dose (in unlimited growth, of the precursor's), among the elements and the incomplete set of compounds, nearly all binary, that were calculated. The face also has to hold over one atom a nm² of each of its foreign elements, even if only in whole ligands, so a solid may be favoured within a window too. Of several, the one that gains most for each of its atoms is named, though another may be more stable. All four functionals put every checked deposition from a halide, a carbonyl or RuO4 too far uphill, by about half of its enthalpy's mean size, so a lack of growth, or etching, may be false even where they agree.", "doubt": "The precursor's carbon has no sink in the model's main runs, so any that stays shuts the face, and limits the growth by assumption. A lack of deposition by the precursor alone, or a window's upper end, is therefore no sign that it's stable. In the other limit, if its carbon can also become graphite with no barrier, which may be too easy, the precursor alone first goes on depositing at 225 °C in rev-vdW-DF2. Only bare C atoms and chains become graphite, so any other fragments can jam the face, and delay that by over 100 K. Whether rev-vdW-DF2 has a window rests on which adsorbates are assumed to crowd each other.", "rev-vdW-DF2": {"outcomes": {"50 to 200 °C": "no growth of Rh, with solid C favoured", "225 to 250 °C": "self-limited growth, with solid C favoured", "275 to 650 °C": "self-limited growth"}, "°C": [100, 150, 200, 250, 300, 350, 400], "Rh in a cycle": [0, 0, 0.088, 0.58, 0.74, 0.71, 0.82], "Rh from the precursor alone, with no sink for its carbon": [0, 0, 0, 0, 0, 0, 0], "Rh from the precursor alone, if its residues can form solids, and its carbon graphite, with no barrier": [0, 0, 0.063, 1.3, 15, 120, 770], "C left in broken ligands by its first dose": [8.2, 8.8, 8.0, 7.2, 6.6, 5.9, 5.2], "at_200_°C_where_the_cycles_give_no_growth": {"left_on_each_nm2": {"O*": 7.3, "CH*": 4.6, "C*": 1.6, "CHC*": 0.25}, "most_limiting_step": "OH* + C* → COH*, in the dose and purge of H2O. Its barrier on the bare face is 1.17 eV. Made ten times faster both ways, it raises the growth a few cycles later from 0.088 to 0.27, the most of 30 tried that pile up no residue. Over the last 20 of 200 more cycles the mean growth is 0.27 with that haste, and 0.088 without."}}, "r²SCAN+rVV10": {"outcomes": {"50 to 225 °C": "no growth of Rh, with solid C favoured", "250 to 300 °C": "self-limited growth, with solid C favoured", "325 to 650 °C": "self-limited growth"}, "°C": [100, 150, 200, 250, 300, 350, 400], "Rh in a cycle": [0, 0, 0.014, 0.3, 0.75, 0.87, 0.94], "Rh from the precursor alone, with no sink for its carbon": [0, 0.0091, 0, 0, 0, 0, 0], "Rh from the precursor alone, if its residues can form solids, and its carbon graphite, with no barrier": [0, 0.02, 0.038, 0.66, 7.9, 73, 460], "C left in broken ligands by its first dose": [8.3, 8.5, 11, 7.8, 7.9, 7.7, 7.3], "at_225_°C_where_the_cycles_give_no_growth": {"left_on_each_nm2": {"O*": 7.4, "CH*": 5.3, "C*": 1.4, "CHC*": 0.27}, "most_limiting_step": "OH* + C* → COH*, in the dose and purge of H2O. Its barrier on the bare face is 1.38 eV. Made ten times faster both ways, it raises the growth a few cycles later from 0.075 to 0.41, the most of 28 tried that pile up no residue. Over the last 20 of 200 more cycles the mean growth is 0.41 with that haste, and 0.075 without."}}, "optB88-vdW": {"outcomes": {"50 to 200 °C": "no growth of Rh, with solid C favoured", "225 to 250 °C": "self-limited growth, with solid C favoured", "275 to 650 °C": "self-limited growth"}, "°C": [100, 150, 200, 250, 300, 350, 400], "Rh in a cycle": [0, 0, 0.095, 0.64, 0.79, 0.77, 0.9], "Rh from the precursor alone, with no sink for its carbon": [0.005, 0, 0, 0, 0, 0, 0], "Rh from the precursor alone, if its residues can form solids, and its carbon graphite, with no barrier": [0.0052, 0.014, 0.28, 5.0, 55, 430, 2500], "C left in broken ligands by its first dose": [8.8, 9.8, 8.0, 7.5, 7.0, 6.2, 5.3], "at_200_°C_where_the_cycles_give_no_growth": {"left_on_each_nm2": {"O*": 5.7, "CH*": 5.3, "C*": 0.95, "CHC*": 0.34}, "most_limiting_step": "OH* + C* → COH*, in the dose and purge of H2O. Its barrier on the bare face is 1.16 eV. Made ten times faster both ways, it raises the growth a few cycles later from 0.095 to 0.26, the most of 30 tried that pile up no residue. Over the last 20 of 200 more cycles the mean growth is 0.26 with that haste, and 0.095 without."}}, "RPBE": {"outcomes": {"50 to 650 °C": "no growth of Rh"}, "°C": [100, 150, 200, 250, 300, 350, 400], "Rh in a cycle": [0, 0, 0, 0, 0, 0, 0], "Rh from the precursor alone, with no sink for its carbon": [0, 0, 0, 0, 0, 0, 0], "Rh from the precursor alone, if its residues can form solids, and its carbon graphite, with no barrier": [0, 0, 0, 0, 0, 0, 0], "C left in broken ligands by its first dose": [0, 0, 0, 0, 0, 0, 0], "at_400_°C_where_the_cycles_give_no_growth": {"left_on_each_nm2": {"O*": 6.8}}}, "rev-vdW-DF2, if every adsorbate crowds every other": {"50 to 300 °C": "no growth of Rh, with solid C favoured", "325 °C": "no growth of Rh, with solid RhO2 favoured", "350 to 650 °C": "no growth of Rh"}}, "one_simulated_cycle": {"about": "Cycle 3 of rev-vdW-DF2's simulation at 350 °C, on each nm². Only the largest amounts are given.", "doses": [{"dose": "Rh(acac)3", "gases_given_off_less_taken_up": {"H2(g)": 6.3, "CO2(g)": 4.0, "CO(g)": 2.4, "H2O(g)": 1.2, "Rh(acac)3(g)": -0.71}, "left_after_its_purge": {"C*": 4.0, "O*": 0.65, "C2*": 0.079}}, {"dose": "H2O", "gases_given_off_less_taken_up": {"H2(g)": 16, "H2O(g)": -16, "CO2(g)": 4.2, "CO(g)": 0.015}, "left_after_its_purge": {"O*": 8.1}}]}, "simulated_window_up_to_400_°C": {"rev-vdW-DF2": "275 to 400 °C", "r²SCAN+rVV10": "325 to 400 °C", "optB88-vdW": "275 to 400 °C", "RPBE": "none", "agreement": "The functionals disagree on whether there is one.", "rev-vdW-DF2, if every adsorbate crowds every other": "none", "what the precursor's own deposition leaves of each window if its carbon can also become graphite with no barrier": {"rev-vdW-DF2": "none", "r²SCAN+rVV10": "none", "optB88-vdW": "none"}, "caveat": "Within rev-vdW-DF2's window, a long dose of the precursor by itself favours solid C. It might go on decomposing on that solid, which the model can't show, so a real window may end far lower.", "solids_within_a_cycle": "At 350 °C rev-vdW-DF2 favours solid C after Rh(acac)3, by 0.85 eV an atom. The model keeps such atoms on top, for another dose to remove, so a real film may be less pure, or that solid.", "self-limited growth, without the window's other conditions": {"rev-vdW-DF2": "225 to 400 °C", "r²SCAN+rVV10": "250 to 400 °C", "optB88-vdW": "225 to 400 °C", "RPBE": "none"}}}